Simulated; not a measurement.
{"formula": "MgTi2Ir3", "space_group": "P4/mmm", "property": "electric field gradients and quadrupole couplings", "method": {"name": "r²SCAN", "program": "dft", "known_error": "These runs use's own PAW data, which differ from the ground state's."}, "notes": ["The gradients are for atoms at rest. Vzz is the tensor's principal value of largest size. A coupling is the size of eQVzz/h, for the isotope's tabulated quadrupole moment Q (Stone, IAEA, INDC(NDS)-0833, 2021). A site's number counts its element's sites in the structure's order.", "Spin–orbit coupling is left out, which can move the gradients at and beside Ir. In our tests it moved some heavy elements' by next to nothing, and Bi's in Bi₂Se₃ by over half."], "caution": "Some of these results are doubtful; see the notes after them.", "values": {"sites": {"Mg": {"Vzz_1e21_V_per_m2": -0.2, "asymmetry": 0.0, "isotope": "25Mg", "quadrupole_coupling_size_MHz": 0.984, "highest_NQR_line_MHz": 0.295}, "Ti": {"Vzz_1e21_V_per_m2": 0.46, "asymmetry": 0.0, "isotope": "49Ti", "quadrupole_coupling_size_MHz": 2.74, "highest_NQR_line_MHz": 0.587}, "Ir1": {"Vzz_1e21_V_per_m2": 3.82, "asymmetry": 0.0, "Vzz_axis": "along c", "isotope": "191Ir", "quadrupole_coupling_size_MHz": 75.4, "highest_NQR_line_MHz": 37.7}, "Ir2": {"Vzz_1e21_V_per_m2": 11.3, "asymmetry": 0.0, "Vzz_axis": "along c", "isotope": "191Ir", "quadrupole_coupling_size_MHz": 224, "highest_NQR_line_MHz": 112}}}, "structure": {"cell": {"a": 2.999, "c": 9.993}, "sites": [["Mg", "1a", 0, 0, 0], ["Ti", "2g", 0, 0, 0.3289], ["Ir", "1d", 0.5, 0.5, 0.5], ["Ir", "2h", 0.5, 0.5, 0.1793]], "relaxed_in": "r²SCAN", "starting_structure": "a calculated one from the Alexandria database"}, "ground_state": {"method": "r²SCAN", "program": "dft", "energy_above_hull_meV_per_atom": 35, "magnetic_order": "none"}, "notes_on_the_results": {"notes": ["By Löwdin's projections in the DFT code, Ir1's d orbitals hold 8.03 electrons, and dxy + dx²−y² − (dxz + dyz)/2 − dz² is −0.11, with z along the axis of Vzz; Ir2's d orbitals hold 8.20 electrons, and dxy + dx²−y² − (dxz + dyz)/2 − dz² is −0.14, with z along the axis of Vzz. These counts move charge from anions to cations, so they compare only between sites with like neighbours, and to about 0.03 electron. A positive imbalance makes Vzz more positive, but uneven p orbitals, which aren't counted, often outweigh it.", "The gradient at Ir1 and Ir2 is less sure than the known error says.", "At Mg and Ti, a coarser mesh of k-points may change the gradient by up to a quarter, or by 0.04 × 10²¹ V/m² where it is small."]}, "run_times": {"this_property": ["r²SCAN single point with electric field gradients (6 atoms, 4,332 k-points): 62 s on 4 vCPUs (Intel Xeon).", "r²SCAN single point with electric field gradients on a coarser k-mesh as a check (6 atoms, 2,048 k-points): 70 s on 4 vCPUs (Intel Xeon).", "r²SCAN single point (6 atoms, 972 k-points): 15 s on 4 vCPUs (AMD EPYC).", "Together these used 9.8 vCPU-minutes."]}}